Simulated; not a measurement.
{"formula": "Ag3VTe4", "space_group": "P-43m", "property": "effective masses", "method": {"name": "r²SCAN+rVV10 without spin–orbit coupling or phonons, as the bare bands' conductivity masses, averaged over each edge's carriers at 300 K", "program": "The DFT code and BoltzTraP2 26.3.1"}, "notes": ["The distance to the next band is the least at one k-point, among the states within 0.1 eV of the edge.", "Spin–orbit coupling on its heavy atoms can change the masses markedly.", "Spin–orbit coupling splits a degenerate valence top, and in our tests on nine cubic crystals made the holes' density-of-states mass 1.8 times lighter.", "The remaining notes are on the crystal's structure and ground state.", "r²SCAN+rVV10 puts Cu's and Ag's filled d levels too high, so such a compound's gap is typically 0.6 to 1.1 eV too narrow, and can close."], "caution": "Some of these results are doubtful; see the notes after them.", "structure": {"cell": {"a": 6.316}, "sites": [["Ag", "3c", 0, 0.5, 0.5], ["V", "1b", 0.5, 0.5, 0.5], ["Te", "4e", 0.2602, 0.2602, 0.2602]], "relaxed_in": "r²SCAN+rVV10", "starting_structure": "a calculated one, made by putting other elements into a structure from the Materials Project or the Crystallography Open Database and relaxing it with the learned potential PET-OMat"}, "values": {"electron_mass_mₑ": 3.8, "electron_density_of_states_mass_mₑ": 9.2, "effective_density_of_conduction_states_at_300_K_per_cm3": 7e+20, "conduction_bottom_at": "Γ", "distance_to_the_next_conduction_band_eV": 0.0, "hole_mass_mₑ": 0.56, "hole_density_of_states_mass_mₑ": 1.4, "effective_density_of_valence_states_at_300_K_per_cm3": 4.3e+19, "valence_top_at": "R", "distance_to_the_next_valence_band_eV": 0.0}, "ground_state": {"method": "r²SCAN+rVV10", "program": "dft", "energy_above_hull_meV_per_atom": 105, "magnetic_order": "none"}, "notes_on_the_results": {"notes": ["Two bands meet at the conduction bottom.", "Three bands meet at the valence top.", "HSE06 puts the conduction bottom at M, so the electrons' masses may differ from these."], "on_the_method": {"known_error": "We have no test on bands as narrow as its electrons', whose masses depend strongly on the functional, and whose real carriers often hop as small polarons, while in our tests the holes' masses of nine semiconductors were 13% off HSE06's."}}, "run_times": {"this_property": ["r²SCAN+rVV10 single point with band energies (8 atoms, 5×5×5 k-mesh, bands at 19 k-points): 44 s on 4 vCPUs (Intel Xeon).", "r²SCAN+rVV10 single point with band energies, 5 runs (8 atoms, 5×5×5 k-mesh): from 11 s (bands at 77 k-points) to 26 s (bands at 320 k-points) on 16 vCPUs (AMD EPYC), summing to 81 s.", "BoltzTraP2, band interpolation and Boltzmann transport (8 atoms, 7 bands, 405 irreducible k-points): 11 s on 4 vCPUs (AMD EPYC).", "Together these used 25 vCPU-minutes."]}}